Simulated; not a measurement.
{"formula": "PuHBr2", "space_group": "P6_3/mmc", "property": "orbital make-up of the electronic states", "method": {"name": "r²SCAN+rVV10, with Löwdin's projections of the states", "program": "our DFT code", "known_error": "In our tests on 61 crystals, our DFT code and VASP agreed within 0.05 eV on a centre and 1 point on a share nine times in ten, but another choice of orbitals often changes a share by 10 to 60% of itself, and typically moves a centre by 0.1 eV, or by 0.3 for an early metal's d and 0.7 for a metal's p."}, "notes": ["Our DFT code projects the states on free atoms' orbitals, made orthogonal by Löwdin's method, and our own script averages over energy, so counts and shares are approximate.", "A shell's centre is the mean energy of the middle 80% of its filled states, over all its element's atoms, and its marks are the means around their 10% and 90% points. Its count includes its share of the bonds, so a formally empty shell has one too.", "Energies are from the valence-band top, and states are counted down to −12 eV, or −17 for Pu 6d and Br 4p. A shell may have gaps between its marks, so its centre is a mean and needn't be a level. Weight in a distant band can pull a mark far out, and the centre too.", "In reality the 5f states of Pu are much changed by spin–orbit coupling and by correlation, which are left out, so their figures are only a rough guide.", "The shares of the highest filled and the lowest empty state are means over any states that are degenerate with them. Those within 0.3 eV can differ, since a flatter band nearby can outweigh that state.", "The rest of the states lies in shells that aren't named, such as most elements' outer s, or in no orbital, as between the atoms. Most metals' empty p shells aren't projected on, so their neighbours' counts and shares take in part of that weight.", "The d shell of Pu is wide enough to take in part of the neighbours' states, so its weight in the filled states can be too high.", "These states are calculated without spin–orbit coupling, which would split Br 4p.", "The remaining notes are on the crystal's structure and ground state.", "A partly filled 5f shell has several states in r²SCAN, and a calculation can end in one that is up to 0.1 eV per atom above the lowest, with another gap and another ranking of the magnetic orders.", "r²SCAN puts the filled 5f levels of plutonium too high and the empty ones too low, so the real gap may be much wider than r²SCAN's, as it was by 1.5 to 2 eV in our tests of three dioxides.", "With spin–orbit coupling a gap in r²SCAN+rVV10 is usually too narrow, so it needn't be nearer the real one than the gap without.", "r²SCAN+rVV10 can choose the wrong magnetic order, or give one to a crystal that really has none."], "caution": "The crystal's structure or ground state is in some doubt; see the notes after the results.", "structure": {"cell": {"a": 3.937, "c": 13.955}, "sites": [["Pu", "2b", 0, 0, 0.25], ["H", "2c", "1/3", "2/3", 0.25], ["Br", "4f", "1/3", "2/3", 0.6112]], "relaxed_in": "r²SCAN+rVV10", "starting_structure": "a calculated one, made by putting other elements into a structure from the Materials Project or the Crystallography Open Database and relaxing it with the learned potential PET-OMat"}, "values": {"filled_shells": {"Pu 6d": {"electrons_per_atom": 2.0, "centre_eV": null, "lower_mark_eV": null, "upper_mark_eV": -2.5}, "Pu 5f": {"electrons_per_atom": 5.3, "centre_eV": -0.86, "lower_mark_eV": -2.4, "upper_mark_eV": -0.1}, "H 1s": {"electrons_per_atom": 1.0, "centre_eV": -3.53, "lower_mark_eV": -5.4, "upper_mark_eV": -2.4}, "Br 4p": {"electrons_per_atom": 5.2, "centre_eV": -3.5, "lower_mark_eV": -4.8, "upper_mark_eV": -2.6}}, "shares_within_0.3_eV_of_the_valence_band_top_percent": {"Pu 5f": 93, "Br 4p": 4, "Pu 6d": 2, "the rest": 1}, "shares_within_0.3_eV_of_the_conduction_band_bottom_percent": {"Pu 5f": 91, "Pu 6d": 4, "Br 4p": 3, "H 1s": 1, "the rest": 1}, "shares_of_the_highest_filled_state_percent": {"Pu 5f": 91, "Br 4p": 6, "Pu 6d": 2, "H 1s": 1, "the rest": 1}, "shares_of_the_lowest_empty_state_percent": {"Pu 5f": 94, "Br 4p": 3, "Pu 6d": 2, "the rest": 1}}, "ground_state": {"method": "r²SCAN+rVV10", "program": "our DFT code", "energy_above_hull_meV_per_atom": 0, "magnetic_order": "antiferromagnetic", "kind_of_order_is_decided_in_this_method": false}, "notes_on_the_results": {"notes": ["Part of Pu 6d lies far down, among the s bands, which pull its lower mark down to −14.1 eV, and can pull its centre too, which comes out at −4.76 eV, so neither is given as a value.", "The remaining notes are on the crystal's structure and ground state.", "The ground state's moments on plutonium are the spins alone, without the orbital moments that spin–orbit coupling brings. The real moments on plutonium, and their order, may be quite different, or they may vanish.", "The magnetic order is undecided, since the lowest states are too close to rank with confidence.", "In its magnetic order, a distortion shifts atoms by up to 0.03 Å, which is averaged out in the structure that is given."]}, "run_times": {"this_property": ["Our DFT code, r²SCAN+rVV10 single point with density of states (32 atoms, 80 k-points, 8×8×8 k-mesh for the density of states, spin-polarised): 33 min on 16 vCPUs (Intel Xeon)."]}}